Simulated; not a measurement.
{"series": "on bare Co(0001): first SiMe₃L dissociates at its bond to L; and in this step the two parts join again and leave", "what_changes": "the ligand L", "about": "These values are gathered from the members' own records, and the series may have further members that aren't given here. A pair of members is compared in the methods that have both. The methods disagree on it if two put it in opposite orders, each by more than any stated margin, and it's otherwise too close to tell if one is within that margin. Signs are counted likewise. A percentage is null where the mean size is within the margin. Agreement between methods doesn't show that they're right.", "quantities": [{"quantity": "the barrier from the lowest earlier minimum on the surface to the saddle, in eV", "methods_and_checks": ["Plane-wave PAW DFT on slabs in the DFT code, with no zero-point terms. A learned potential proposed the structures, r²SCAN+rVV10 converged them, and any other method is a single point on those. This sort of step hasn't been checked against measurements. Where 17 of our saddles' energies from the gas were set against experiments, mostly for small molecules on silicon and metals, r²SCAN+rVV10 was off by 0.38 eV on average (70% of their mean size), and too low in 16. On the same structures the error was 0.30 eV (55%) in rev-vdW-DF2, 0.28 eV (51%) in RPBE. The methods' agreement is therefore also counted without them."], "members": [{"member": "Cl", "r²SCAN+rVV10": 1.56, "rev-vdW-DF2": 1.44, "RPBE": 1.21}, {"member": "F", "note": "Its own record lists a doubt.", "r²SCAN+rVV10": 0.99, "rev-vdW-DF2": 0.93, "RPBE": 0.86}], "agreement": {"margin": 0.03, "rev-vdW-DF2 against r²SCAN+rVV10": {"on_each_member's_sign": {"agree": 2, "disagree": 0}, "on_each_pair's_order": {"agree": 1, "disagree": 0}, "mean_difference": -0.09, "mean_absolute_difference_as_percent_of_the_mean_size": 7.1, "mean_absolute_difference_in_changes_between_members_as_percent_of_their_mean_size": 10.5}, "RPBE against r²SCAN+rVV10": {"on_each_member's_sign": {"agree": 2, "disagree": 0}, "on_each_pair's_order": {"agree": 1, "disagree": 0}, "mean_difference": -0.24, "mean_absolute_difference_as_percent_of_the_mean_size": 18.8, "mean_absolute_difference_in_changes_between_members_as_percent_of_their_mean_size": 38.6}}}, {"quantity": "the largest rise on the whole way from the reactants to the products, any desorption included, in eV", "methods_and_checks": ["Plane-wave PAW DFT on slabs in the DFT code, with no zero-point terms. A learned potential proposed the structures, r²SCAN+rVV10 converged them, and any other method is a single point on those. This sort of step hasn't been checked against measurements. Where 17 of our saddles' energies from the gas were set against experiments, mostly for small molecules on silicon and metals, r²SCAN+rVV10 was off by 0.38 eV on average (70% of their mean size), and too low in 16. On the same structures the error was 0.30 eV (55%) in rev-vdW-DF2, 0.28 eV (51%) in RPBE. The methods' agreement is therefore also counted without them."], "members": [{"member": "Cl", "r²SCAN+rVV10": 1.67, "rev-vdW-DF2": 1.44, "RPBE": 1.21}, {"member": "F", "note": "Its own record lists a doubt.", "r²SCAN+rVV10": 0.99, "rev-vdW-DF2": 0.93, "RPBE": 0.86}], "agreement": {"margin": 0.03, "rev-vdW-DF2 against r²SCAN+rVV10": {"on_each_member's_sign": {"agree": 2, "disagree": 0}, "on_each_pair's_order": {"agree": 1, "disagree": 0}, "mean_difference": -0.145, "mean_absolute_difference_as_percent_of_the_mean_size": 10.9, "mean_absolute_difference_in_changes_between_members_as_percent_of_their_mean_size": 25.0}, "RPBE against r²SCAN+rVV10": {"on_each_member's_sign": {"agree": 2, "disagree": 0}, "on_each_pair's_order": {"agree": 1, "disagree": 0}, "mean_difference": -0.295, "mean_absolute_difference_as_percent_of_the_mean_size": 22.2, "mean_absolute_difference_in_changes_between_members_as_percent_of_their_mean_size": 48.5}}}, {"quantity": "the reaction energy, in eV", "methods_and_checks": ["Plane-wave PAW DFT on slabs in the DFT code, with no zero-point terms. A learned potential proposed the structures, r²SCAN+rVV10 converged them, and any other method is a single point on those. This sort of step hasn't been checked against measurements. Where 17 of our saddles' energies from the gas were set against experiments, mostly for small molecules on silicon and metals, r²SCAN+rVV10 was off by 0.38 eV on average (70% of their mean size), and too low in 16. On the same structures the error was 0.30 eV (55%) in rev-vdW-DF2, 0.28 eV (51%) in RPBE. The methods' agreement is therefore also counted without them."], "members": [{"member": "Cl", "r²SCAN+rVV10": 1.67, "rev-vdW-DF2": 1.34, "RPBE": -0.12}, {"member": "F", "note": "Its own record lists a doubt.", "r²SCAN+rVV10": 0.43, "rev-vdW-DF2": -0.01, "RPBE": -1.28}], "agreement": {"margin": 0.03, "rev-vdW-DF2 against r²SCAN+rVV10": {"on_each_member's_sign": {"agree": 1, "disagree": 0, "too_close_to_tell": 1}, "on_each_pair's_order": {"agree": 1, "disagree": 0}, "mean_difference": -0.385, "mean_absolute_difference_as_percent_of_the_mean_size": 36.7, "mean_absolute_difference_in_changes_between_members_as_percent_of_their_mean_size": 8.9}, "RPBE against r²SCAN+rVV10": {"on_each_member's_sign": {"agree": 0, "disagree": 2}, "on_each_pair's_order": {"agree": 1, "disagree": 0}, "mean_difference": -1.75, "mean_absolute_difference_as_percent_of_the_mean_size": 166.7, "mean_absolute_difference_in_changes_between_members_as_percent_of_their_mean_size": 6.5}}}]}